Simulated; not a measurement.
{"formula": "CrSbO5", "space_group": "C2/c", "property": "orbital make-up of the electronic states", "method": {"name": "r²SCAN+U (U = 1 eV on Cr), with Löwdin's projections of the states", "program": "our DFT code", "known_error": "In our tests on eleven compounds of Cr to Ni, VASP's U, which acts on other orbitals than our DFT code's, gave the d states 1 to 9 points more of the valence edge, in one made the lowest empty state another band's, and moved the d states' centre up by up to 0.4 eV and the anion's p down by up to 0.6 in the five where those were compared, while another choice of orbitals often changes a share by 10 to 60% of itself."}, "notes": ["Our DFT code projects the states on free atoms' orbitals, made orthogonal by Löwdin's method, and our own script averages over energy, so counts and shares are approximate.", "A shell's centre is the mean energy of the middle 80% of its filled states, over all its element's atoms, and its marks are the means around their 10% and 90% points. Its count includes its share of the bonds, so a formally empty shell has one too.", "What a shell has below the lowest energy that is counted, as in the 2s bands of N, O and F, is left out, so its count can be short.", "Energies are from the valence-band top, and states are counted down to −12 eV, or −17 for Sb 5s. A shell may have gaps between its marks, so its centre is a mean and needn't be a level. Weight in a distant band can pull a mark far out, and the centre too.", "The U lowers the filled states of the shell that it acts on and raises the empty ones, so these figures depend on its size.", "The shares of the highest filled and the lowest empty state are means over any states that are degenerate with them. Those within 0.3 eV can differ, since a flatter band nearby can outweigh that state.", "The rest of the states lies in shells that aren't named, such as most elements' outer s, or in no orbital, as between the atoms. Most metals' empty p shells aren't projected on, so their neighbours' counts and shares take in part of that weight.", "These states are calculated without spin–orbit coupling, which would split Sb 5p.", "The remaining notes are on the crystal's structure and ground state.", "r²SCAN+U can choose the wrong magnetic order, or give one to a crystal that really has none."], "caution": "The crystal's structure or ground state is in some doubt; see the notes after the results.", "values": {"filled_shells": {"Cr 3d": {"electrons_per_atom": 3.9, "centre_eV": -4.58, "lower_mark_eV": -6.7, "upper_mark_eV": -1.0}, "Sb 5s": {"electrons_per_atom": 0.7, "centre_eV": -9.4, "lower_mark_eV": -10.2, "upper_mark_eV": -5.3}, "Sb 5p": {"electrons_per_atom": 1.0, "centre_eV": -6.15, "lower_mark_eV": -7.3, "upper_mark_eV": -3.3}, "O 2p": {"electrons_per_atom": 4.8, "centre_eV": -3.71, "lower_mark_eV": -6.8, "upper_mark_eV": -1.9}}, "shares_within_0.3_eV_of_the_valence_band_top_percent": {"O 2p": 46, "Cr 3d": 45, "Sb 5s": 2, "Sb 5p": 2, "the rest": 5}, "shares_within_0.3_eV_of_the_conduction_band_bottom_percent": {"Cr 3d": 53, "O 2p": 40, "Sb 5p": 2, "Sb 5s": 1, "the rest": 5}, "shares_of_the_highest_filled_state_percent": {"O 2p": 49, "Cr 3d": 45, "Sb 5p": 1, "the rest": 5}, "shares_of_the_lowest_empty_state_percent": {"Cr 3d": 55, "O 2p": 34, "Sb 5p": 5, "the rest": 6}}, "structure": {"cell": {"a": 6.821, "b": 8.603, "c": 7.157, "beta": 112.81}, "sites": [["Cr", "4e", 0, 0.3328, 0.25], ["Sb", "4a", 0, 0, 0], ["O", "4e", 0, 0.9167, 0.25], ["O", "8f", 0.0971, 0.2103, 0.1213], ["O", "8f", 0.1915, 0.4429, 0.421]], "relaxed_in": "r²SCAN+U (U = 1 eV on Cr)", "starting_structure": "a calculated one from the Open Quantum Materials Database"}, "ground_state": {"method": "r²SCAN+U", "program": "our DFT code", "energy_above_hull_meV_per_atom": 120, "magnetic_order": "antiferromagnetic"}, "notes_on_the_results": {"notes": ["The remaining notes are on the crystal's structure and ground state.", "The electrons with a U may settle in several states, and this is the lowest that a search found in this cell.", "In our tests on oxides of tetravalent or pentavalent Cr, so narrow a gap in r²SCAN with a U was typically a quarter of HSE06's. So it may be several times too narrow, though the only one that we could set against measurement was too wide."]}, "run_times": {"this_property": ["Our DFT code, r²SCAN+U single point with density of states (28 atoms, 100 k-points, 567-point k-mesh for the density of states, spin-polarised): 1.7 min on 16 vCPUs (AMD EPYC)."]}}